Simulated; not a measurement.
{"formula": "MgRh2RuO6", "space_group": "R3", "property": "lattice thermal conductivity", "of": {"temperature_K": 600}, "method": {"name": "the phonons' Boltzmann equation with three-phonon, four-phonon and isotope scattering but none by spins, and wave-like tunnelling between branches, on forces from r²SCAN", "program": "The DFT code, phono3py 4.13 and FourPhonon 1.3, with our own scripts for the force constants", "known_error": "Our test against measurement left out runs that failed such a check."}, "notes": ["The crystal is taken as perfectly ordered, and any mixing of its elements on one kind of site, as in a solid solution, would usually lower the conductivity, and greatly if their masses differ widely.", "The forces are those of the ferromagnetic state that was calculated, at 0 K. Heat that the spins carry is left out, and so is their scattering of phonons. That scattering would lower the lattice's part, above all where the spins are disordered. In our test at 300 K, MnF₂, MnO and MnTe, and NiO and Fe₂O₃ with a U, came out at 0.7 to 1.4 times their measured conductivities, but Cr₂O₃ at 3.4 times.", "An element's sites are numbered in the order in which the structure lists them.", "Wavevectors q are in the reciprocal axes of the conventional cell.", "The remaining notes are on the crystal's structure and ground state.", "r²SCAN can choose the wrong magnetic order, or give one to a crystal that really has none."], "caution": "Some of these results are doubtful; see the notes after them.", "values": {"conductivity_W_per_m_K": null}, "structure": {"cell": {"a": 5.099, "c": 13.978}, "sites": [["Mg", "3a", 0, 0, 0], ["Rh", "3a", 0, 0, 0.1978], ["Rh", "3a", 0, 0, 0.7021], ["Ru", "3a", 0, 0, 0.5087], ["O", "9b", 0.0007, 0.698, 0.6024], ["O", "9b", 0.0069, 0.3148, 0.1047]], "relaxed_in": "r²SCAN", "starting_structure": "a calculated one from the Alexandria database"}, "ground_state": {"method": "r²SCAN", "program": "dft", "energy_above_hull_meV_per_atom": 40, "magnetic_order": "ferromagnetic"}, "notes_on_the_results": {"notes": ["The conductivity isn't settled, since the fitted force constants miss the harmonic forces by 7.6%, where the limit is 5%. That is a failure of the fit, which in a magnet or a metal can come of the electrons changing their state as the atoms move.", "The fitted force constants miss the cubic forces by 31.3%, where the limit is 25%. That is a failure of the fit, which in a magnet or a metal can come of the electrons changing their state as the atoms move. The solution itself came to 2.89 W/(m K), as a mean over directions. That and the figures below may be far off, and count as no values. The force constants were fitted to the forces in 142 randomly displaced supercells, without the long-range forces of Born charges, for which the crystal's gap in r²SCAN is too narrow.", "By direction, the solution came to 2.48 W/(m K) in the plane of a and b, and 3.72 along c.", "The heat capacity is 3.64 MJ/(m³ K). In displacements as large as classical thermal motion's, the cubic forces are 22% of the harmonic ones. The strongest bonds set that figure, which says little of a loosely held atom. Over all the modes, most of which carry little heat, the phonons' widths are on average 3.8% of their frequencies. Four-phonon collisions make 17% of the scattering of those that carry the heat.", "Half of the heat is carried by phonons below 76 cm⁻¹, and nine tenths below 186, in a spectrum that reaches 631 and whose widest gap runs from 250 to 295. Half is carried by free paths of over 13 nm, in modes that hold 0.52% of the heat capacity. Half is carried by phonons that are faster than 4.0 km/s, and half by those that live longer than 2.9 ps. These medians follow whichever modes still carry the heat, so more scattering can raise them.", "By frequency, 19% of the heat is carried below 50 cm⁻¹, and from there, in steps of 25 cm⁻¹, the shares are 25, 21, 14, 6, 3, 3, 3 and 1%, with 4% above 250. By branch, counted from the lowest at each wavevector, the first 6 carry 17, 28, 40, 2, 1 and 2%, and the other 24 together 9%.", "These are the 8 modes with the largest shares of the heat on this mesh of 1,089 wavevectors, each with its number of equivalent wavevectors, its frequency, speed and lifetime, and their joint share: branch 3 at q = (0, 0, 1/3), ×2, 50 cm⁻¹, 6.2 km/s, 37 ps, 9.3%; branch 3 at q = (1/11, 0, 0), ×6, 45 cm⁻¹, 6.5 km/s, 8.8 ps, 5.5%; branch 3 at q = (0, 1/11, 1/3), ×6, 75 cm⁻¹, 6.7 km/s, 7.2 ps, 4.8%; branch 2 at q = (1/11, 0, 0), ×6, 30 cm⁻¹, 4.3 km/s, 12 ps, 3.2%; branch 3 at q = (1/11, 0, 1/3), ×6, 72 cm⁻¹, 6.5 km/s, 4.9 ps, 3.0%; branch 2 at q = (1/11, 0, 1/3), ×6, 40 cm⁻¹, 4.0 km/s, 8.0 ps, 1.9%; branch 3 at q = (1/11, 1/11, 1/3), ×6, 100 cm⁻¹, 6.3 km/s, 3.8 ps, 1.7%; branch 3 at q = (1/11, 1/11, 0), ×6, 76 cm⁻¹, 6.2 km/s, 3.2 ps, 1.5%. The modes nearest Γ also stand for the longer waves that the mesh misses, so their shares, and those of the lowest frequencies, depend on the mesh. The four-phonon rates are sampled at random, so the lifetime and share of a mode that is scattered mostly that way can be far off.", "It would be 19% higher without four-phonon scattering, the same with one isotope of each element, and 1% lower by relaxation times, which treat every collision as resisting the flow. Tunnelling between modes gives 16% of it, or 0.45 W/(m K), which is left out of the shares of the heat above. Our own correction for the longest sound waves, which phono3py's mesh samples poorly, gives 13% of the conductivity. In grains of 100 nm, whose walls scatter every phonon, it is 2.38 W/(m K), or 82% as much. That includes 0.45 W/(m K) of tunnelling, which was calculated again with the walls' scattering added to the modes' widths. Of the heat in those grains, tunnelling aside, half is carried below 89 cm⁻¹ and nine tenths below 201, and the lowest three branches carry 82%. With tunnelling, the conductivity within such a grain is 2.15 W/(m K) along a, 2.15 along b and 2.82 along c. Tunnelling isn't calculated again for the mean values without four-phonon scattering and with one isotope of each element, but is held at 0.45 W/(m K).", "By the fitted force constants, the lowest optical mode at Γ is 181 cm⁻¹, moving the atoms mostly perpendicular to c, with 44% of its kinetic energy on Ru, 30% on Rh (23% on Rh1) and 23% on O (15% on O2); and the lowest mode of the waves that double the cell, at q = (1/2, 0, 1/2), is 86 cm⁻¹, with 35% of its kinetic energy on Rh (25% on Rh2 and 10% on Rh1), 33% on Ru and 24% on O (12% on O1 and 12% on O2). A mode can be low because its atoms are heavy, so these shares needn't show which atom is held most loosely.", "A separate calculation of its harmonic spectrum, by frozen waves, found no imaginary mode at its own wavevectors.", "The remaining notes are on the crystal's structure and ground state.", "A distortion to a lower symmetry strains the crystal by up to 1.1% and shifts atoms by up to 0.04 Å, which is averaged out in the structure that is given.", "Without a U, the gap in r²SCAN of a compound with moments on an open d shell can be several times too narrow.", "The ground state leaves out spin–orbit coupling, which is strong on Ru, and can change or remove the moments, and with them the order and any gap."]}, "run_times": {"this_property": ["Drawing of randomly displaced supercells: 2 s on 4 vCPUs (AMD EPYC).", "r²SCAN single point, 146 runs (spin-polarised): from 18 s (30 atoms, 50 k-points) to 4.6 min (50 atoms, 98 k-points) on 16 vCPUs, summing to 3.0 h.", "phono3py and FourPhonon, phonon Boltzmann transport with three-phonon scattering and randomly sampled four-phonon processes, after a fit of force constants to given forces (10 atoms, 1,089 three-phonon q-points): 4.5 min on 16 vCPUs (AMD EPYC).", "Together these used 50 vCPU-hours."]}}